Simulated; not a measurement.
{"formula": "Rb2Bi2S3F2", "space_group": "C2/m", "property": "orbital make-up of the electronic states", "method": {"name": "r²SCAN+rVV10, with Löwdin's projections of the states", "program": "our DFT code", "known_error": "In our tests on 61 crystals, our DFT code and VASP agreed within 0.05 eV on a centre and 1 point on a share nine times in ten, but another choice of orbitals often changes a share by 10 to 60% of itself, and typically moves a centre by 0.1 eV, or by 0.3 for an early metal's d and 0.7 for a metal's p."}, "notes": ["Our DFT code projects the states on free atoms' orbitals, made orthogonal by Löwdin's method, and our own script averages over energy, so counts and shares are approximate.", "A shell's centre is the mean energy of the middle 80% of its filled states, over all its element's atoms, and its marks are the means around their 10% and 90% points. Its count includes its share of the bonds, so a formally empty shell has one too.", "What a shell has below the lowest energy that is counted, as in the 2s bands of N, O and F, is left out, so its count can be short.", "Energies are from the valence-band top, and states are counted down to −12 eV, or −17 for Rb 4p and Bi 6s. A shell may have gaps between its marks, so its centre is a mean and needn't be a level. Weight in a distant band can pull a mark far out, and the centre too.", "The shares of the highest filled and the lowest empty state are means over any states that are degenerate with them. Those within 0.3 eV can differ, since a flatter band nearby can outweigh that state.", "The rest of the states lies in shells that aren't named, such as most elements' outer s, or in no orbital, as between the atoms. Most metals' empty p shells aren't projected on, so their neighbours' counts and shares take in part of that weight.", "These states are calculated without spin–orbit coupling, which would split Bi 6p and Rb 4p.", "The remaining notes are on the crystal's structure and ground state.", "Without spin–orbit coupling, the gap in r²SCAN+rVV10 of a compound of Pb, Bi or Po can be far wider than the real one, as it is in PbTe and Bi₂Te₃.", "With spin–orbit coupling a gap in r²SCAN+rVV10 is usually too narrow, so it needn't be nearer the real one than the gap without."], "structure": {"cell": {"a": 13.872, "b": 4.01, "c": 9.614, "beta": 123.61}, "sites": [["Rb", "4i", 0.0872, 0, 0.4032], ["Bi", "4i", 0.3265, 0, 0.9052], ["S", "2a", 0, 0, 0], ["S", "4i", 0.3391, 0, 0.2221], ["F", "4i", 0.3113, 0, 0.6628]], "relaxed_in": "r²SCAN+rVV10", "starting_structure": "a calculated one, made by putting other elements into a structure from the Materials Project or the Crystallography Open Database and relaxing it with the learned potential PET-OMat"}, "values": {"filled_shells": {"Rb 4p": {"electrons_per_atom": 6.0, "centre_eV": -10.03, "lower_mark_eV": -10.3, "upper_mark_eV": -9.8}, "Bi 6s": {"electrons_per_atom": 1.9, "centre_eV": -9.58, "lower_mark_eV": -13.0, "upper_mark_eV": -2.0}, "Bi 6p": {"electrons_per_atom": 1.7, "centre_eV": -3.51, "lower_mark_eV": -6.2, "upper_mark_eV": -1.7}, "S 3p": {"electrons_per_atom": 4.8, "centre_eV": -1.81, "lower_mark_eV": -4.2, "upper_mark_eV": -0.4}, "F 2p": {"electrons_per_atom": 5.7, "centre_eV": -4.15, "lower_mark_eV": -5.1, "upper_mark_eV": -3.0}}, "shares_within_0.3_eV_of_the_valence_band_top_percent": {"S 3p": 80, "Bi 6s": 14, "F 2p": 2, "Bi 6p": 1, "the rest": 3}, "shares_within_0.3_eV_of_the_conduction_band_bottom_percent": {"Bi 6p": 66, "S 3p": 10, "F 2p": 2, "Bi 6s": 1, "the rest": 21}, "shares_of_the_highest_filled_state_percent": {"S 3p": 75, "Bi 6s": 18, "F 2p": 3, "Bi 6p": 1, "the rest": 3}, "shares_of_the_lowest_empty_state_percent": {"Bi 6p": 69, "S 3p": 5, "F 2p": 2, "Bi 6s": 2, "the rest": 22}}, "ground_state": {"method": "r²SCAN+rVV10", "program": "our DFT code", "energy_above_hull_meV_per_atom": 0, "magnetic_order": "none"}, "notes_on_the_results": {"notes": ["The highest energy at which Rb 4p holds most of the states is −9.77 eV, with no empty range between that and the next filled states."]}, "run_times": {"this_property": ["Our DFT code, r²SCAN+rVV10 single point with density of states (9 atoms, 7×7×7 k-mesh, 15×15×15 k-mesh for the density of states): 97 s on 16 vCPUs (Intel Xeon)."]}}